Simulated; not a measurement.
{"formula": "Ba2Pd2Ag", "space_group": "Immm", "property": "optical response and colour of a metal", "method": {"name": "r²SCAN", "program": "dft", "known_error": "In our tests on 21 metals, its reflectance near 633 nm missed the measured one by 4 percentage points in the median, but by 19 to 28 in copper, TiN and AuAl₂, and in an earlier test by 38 in VN."}, "notes": ["The spectrum is that of independent particles, without local fields or spin–orbit coupling. The free electrons' damping isn't calculated, but taken as 0.1 eV. The transitions between bands are smeared by 0.1 eV, and their lifetimes, which would smooth peaks and dips, are left out.", "A reflectance is a flat surface's at normal incidence, and the colour is that of its mirror reflection in daylight. They and ε are means over polarisations. The film is free-standing and has that mean ε, and the sunlight is AM1.5G. The sphere is far smaller than the wavelength, and a value for a range is a mean over photon energy.", "r²SCAN puts the filled d bands of Ag too high, so any transitions from them begin too low, in a true metal by some tenths of an eV.", "The lowest plasmon is taken as the first energy at which ε₁ rises through zero with an ε₂ under 2, or under 5 if that zero is sharp. The strongest peak of energy loss can lie far higher."], "values": {"unscreened_plasma_energy_of_free_electrons_eV": 3.23, "least_unscreened_plasma_energy_over_polarisations_eV": 2.29, "polarisation_of_plasmon_and_onset": "along b", "lowest_plasmon_eV": 7.09, "interband_onset_eV": null, "reflectance_percent": {"450 nm": 44, "550 nm": 44, "633 nm": 46, "650 nm": 45}, "permittivity_at_633_nm": {"ε1": 2.4, "ε2": 13}, "interband_ε2": {"0.5 eV": 20, "0.75 eV": 27, "1 eV": 22, "1.25 eV": 13, "1.5 eV": 11, "2 eV": 13, "3 eV": 8.8, "5 eV": 4.6}, "colour_CIELAB": {"L*": 72, "a*": 2, "b*": 1, "C*": 2}, "sunlight_absorbed_by_an_opaque_piece_percent": 53, "daylight_through_a_10_nm_film_percent": 38, "width_of_hyperbolic_range_eV": 0.0, "absorption_of_a_small_sphere_in_water_um2_per_um3": {"400 to 700 nm": 20, "700 to 1350 nm": 7.8}, "mean_interband_ε2_from_800_to_2500_nm": 19}, "structure": {"cell": {"a": 4.868, "b": 5.832, "c": 9.458}, "sites": [["Ba", "4i", 0, 0, 0.3043], ["Pd", "4g", 0, 0.2515, 0], ["Ag", "2b", 0, 0.5, 0.5]], "relaxed_in": "r²SCAN", "starting_structure": "a calculated one from the Alexandria database"}, "ground_state": {"method": "r²SCAN", "program": "dft", "energy_above_hull_meV_per_atom": 14, "magnetic_order": "none"}, "notes_on_the_results": {"notes": ["The free electrons' plasma energy is 3.23 eV (3.6 along a, 3.7 along b and 2.3 along c). The plasmon is given for light polarised along b, where the crystal conducts best. That polarisation's ε₁ first rises through zero at 0.63 eV, but with an ε₂ of 30 that is too damped to count as a plasmon. The lowest zero that is sharp, or has little loss, is the plasmon at 7.09 eV. By axis, the lowest plasmons are: 6.39 eV (a zero at 1.62 eV is too damped) along a, 7.09 eV (a zero at 0.63 eV is too damped) along b and none under 8 eV (a zero at 0.51 eV is too damped) along c.", "Up to 8 eV, the mean ε₂ of the transitions between bands has a local peak of 28 at 0.8 eV. For light polarised along b, the ε₂ of the transitions between bands is already over 1 at 0.3 eV, the lowest energy that is looked at, so no onset is given. A clear window, in which it stays under 1 just above the plasmon, is looked for only where the plasmon lies under 5 eV.", "At 633 nm, by axis, ε is 1.2 + 15i along a, −2.7 + 14i along b and 8.8 + 9.7i along c. Depending on the polarisation, it reflects 48% along a, 52% along b and 36% along c, a contrast of 16 points.", "The absorption of a small sphere of it in water has no strong, clear peak between 0.5 and 5 eV, but rises to 100 μm² per μm³ by 5 eV. The sphere's plasmon needs ε₁ near −3.5 and a small ε₂.", "From 1.74 eV to 4.28 eV, ε₁ is negative for one polarisation and positive for another, and that is the widest of several such stretches. But to count as hyperbolic it has to be larger in size than ε₂ in both, and no such range is 0.05 eV wide. Within that stretch it comes nearest at 4.07 eV, where ε is −2.4 + 8.0i along a, −0.59 + 6.2i along b and 3.4 + 11i along c."]}, "run_times": {"this_property": ["r²SCAN single point with independent-particle optics (5 atoms, 480 k-points, 240-point k-mesh for the optics, 96 bands, k·p interpolation between the k-points): 53 s on 4 vCPUs (AMD EPYC)."]}}